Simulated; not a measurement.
{"formula": "Mg3Sb2", "space_group": "P-3m1", "property": "Mössbauer parameters", "of": {"nucleus": "121Sb"}, "method": {"name": "r²SCAN+rVV10", "program": "dft", "known_error": "In our tests its isomer shifts missed 16 measured ones by 0.5 mm/s on average, and its quadrupole couplings missed 83 measured ones of various elements, three of them Sb's, by 10% in the median."}, "notes": ["The parameters are for atoms at rest. The coupling is eQVzz, for a tabulated quadrupole moment Q of −543 mb (Stone, IAEA, INDC(NDS)-0833, 2021).", "The isomer shift is against InSb, from the density at the nucleus by a straight line that is fitted to measured shifts. In our tests that line put InSb itself at +0.47 mm/s, and not at zero. How well it ranks similar crystals hasn't been tested.", "Spin–orbit coupling is left out, which can move the gradients at and beside Sb. In our tests it moved some heavy elements' by next to nothing, and Bi's in Bi₂Se₃ by over half.", "The remaining notes are on the crystal's structure and ground state.", "A real form can lie above another if it is made at high pressure or temperature. DFT can also misrank two forms, as r²SCAN puts rutile above anatase, and hcp Co above bcc.", "Without spin–orbit coupling, a narrow gap in r²SCAN+rVV10 of a compound of Sb, Te, Hg or Tl can be too wide as well as too narrow.", "With spin–orbit coupling a gap in r²SCAN+rVV10 is usually too narrow, so it needn't be nearer the real one than the gap without."], "caution": "The crystal's structure or ground state is in some doubt; see the notes after the results.", "structure": {"cell": {"a": 4.554, "c": 7.216}, "sites": [["Mg", "1a", 0, 0, 0], ["Mg", "2d", "1/3", "2/3", 0.3666], ["Sb", "2d", "1/3", "2/3", 0.7721]], "relaxed_in": "r²SCAN+rVV10", "starting_structure": "a measured one from the Crystallography Open Database"}, "values": {"sites": {"Sb": {"isomer_shift_mm_per_s": 1.29, "quadrupole_coupling_mm_per_s": -1.39, "Vzz_1e21_V_per_m2": 3.16, "asymmetry": 0, "Vzz_axis": "along c (towards a neighbouring Mg)"}}}, "ground_state": {"method": "r²SCAN+rVV10", "program": "dft", "energy_above_hull_meV_per_atom": 7, "magnetic_order": "none"}, "notes_on_the_results": {"notes": ["By Löwdin's projections, Sb's valence shell holds 1.81 s and 4.95 p electrons, of which the p orbital along the axis of Vzz holds 1.62 electrons, and the two across it 1.67 each on average. These counts move charge from anions to cations, so they compare only between sites with like neighbours, and to about 0.03 electron. So small an imbalance says little about the gradient. In a few test crystals an s electron was worth about −19 mm/s of shift, and a p electron +1.", "The remaining notes are on the crystal's structure and ground state.", "The crystal lies 7 meV per atom above another structure of this formula, one from the Materials Project in space group Ia-3."]}, "run_times": {"this_property": ["r²SCAN+rVV10 single point with electric field gradients (5 atoms, 320 k-points): 5 s on 4 vCPUs (AMD EPYC).", "r²SCAN+rVV10 single point (5 atoms, 320 k-points): 5 s on 4 vCPUs (AMD EPYC).", "Together these used 40 vCPU-seconds."]}}